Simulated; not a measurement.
{"formula": "Zr2TiN", "space_group": "Immm", "property": "relaxed structure and formation energy", "method": {"name": "r²SCAN", "program": "dft", "known_error": "On compounds other than oxides and halides in our tests, it missed measured formation enthalpies by 0.06 eV per atom and volumes by 1.6% on average. Its competing phases and elements may have used one too. Put on one zero, their energies agreed within 0.13 meV per atom in nine of ten, but about one magnetic run in fifty ended in another state."}, "notes": ["A learned potential took the relaxation's first steps, and DFT finished it. No distortion of lower symmetry was looked for, except any that an order of spins or orbitals brings, so the crystal may be unstable against one.", "The hull is built from a list of measured and predicted phases of these elements, in the same method. Most of those were relaxed by a learned potential and then loosely by DFT, which in a few left the potential's cell as it was.", "In our tests the cohesive energies of 22 transition metals missed by 0.4 eV per atom on average, and a compound carries its elements' errors in proportion.", "The states at the Fermi level are averaged over about 0.1 eV.", "The formation energy is relative to ω-Zr (lower in r²SCAN than its usual form), ω-Ti (lower in r²SCAN than its usual form) and N₂ molecules.", "Our list of phases has no other structure of this formula, so none was compared."], "structure": {"cell": {"a": 3.326, "b": 4.084, "c": 9.965}, "sites": [["Zr", "4i", 0, 0, 0.3471], ["Ti", "2a", 0, 0, 0], ["N", "2d", 0.5, 0, 0.5]], "relaxed_in": "r²SCAN", "before_relaxation": {"source": "a calculated one from the Alexandria database", "space_group": "Immm", "cell": {"a": 3.33, "b": 4.099, "c": 10.021}, "sites": [["Zr", "4i", 0, 0, 0.3467], ["Ti", "2a", 0, 0, 0], ["N", "2d", 0.5, 0, 0.5]]}}, "values": {"formation_energy_eV_per_atom": -1.04, "energy_above_hull_meV_per_atom": 31, "cohesive_energy_eV_per_atom": 6.25, "band_gap_eV": 0.0, "states_at_fermi_level_per_eV_per_atom": 0.6, "unenhanced_sommerfeld_coefficient_mJ_per_K2_per_mol_of_atoms": 1.4, "density_g_per_cm3": 5.99, "volume_Å3_per_atom": 16.92, "magnetic_order": "none", "dimensions_of_bonding": 3, "is_polar": false, "nearest_neighbours_Å": {"Ti–N": 2.04, "Zr–N": 2.26}, "neighbours": {"Zr": "2 N at 2.26 Å (95° apart), 5 Ti (4 at 3.04 and 1 at 3.46 Å) and 7 Zr (1 at 3.05, 4 at 3.27 and 2 at 3.33 Å)", "Ti": "2 N at 2.04 Å (180° apart), 10 Zr (8 at 3.04 and 2 at 3.46 Å) and 2 Ti at 3.33 Å", "N": "2 Ti at 2.04 Å (180° apart) and 4 Zr at 2.26 Å [NTi₂Zr₄ octahedron, angles 85 to 95°]"}, "lowest_mixture_of_other_formulas": [{"formula": "ZrTi2N", "space_group": "Cmmm", "share_of_atoms": 0.5, "formation_energy_eV_per_atom": -1.107, "structure_is_from": "Alexandria"}, {"formula": "Zr4N", "space_group": "Cmce", "share_of_atoms": 0.312, "formation_energy_eV_per_atom": -0.83, "structure_is_from": "Alexandria"}, {"formula": "Zr2N", "space_group": "P4_2/mnm", "share_of_atoms": 0.188, "formation_energy_eV_per_atom": -1.38, "structure_is_from": "the Materials Project"}], "energy_above_that_mixture_meV_per_atom": 31}, "notes_on_the_results": {"notes": ["The relaxed crystal is itself among the listed phases, one from Alexandria.", "No lower state came from starting with parallel or opposed spins. The first, coarse run had moments, which died in the relaxation."]}, "run_times": {"relaxation_and_ground_state": ["The learned potential PET-MAD, first guess at the structure, which DFT may not use (4 atoms): 10 s on 4 vCPUs (Intel Xeon).", "r²SCAN single point, 10 runs: from 6 s (4 atoms, 144 k-points, spin-polarised) to 16 s (8 atoms, 240 k-points, spin-polarised, light settings) on 4 vCPUs, summing to 1.8 min.", "r²SCAN relaxation, 2 runs (4 atoms): 24 s (576 k-points, spin-polarised, 7 steps) and 24 s (3,087 k-points, 5 steps) on 4 vCPUs.", "r²SCAN relaxation (4 atoms, 576 k-points, spin-polarised, 7 steps): 8 s on 16 vCPUs (AMD EPYC).", "r²SCAN single point with band energies (4 atoms, 648 k-points, bands at 478 k-points): 13 s on 4 vCPUs (Intel Xeon Platinum 8488C).", "Together these used 14 vCPU-minutes."]}}